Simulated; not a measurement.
{"formula": "Ca2Hf7O16", "space_group": "R-3", "property": "point defect", "of": {"defect": "interstitial Hf"}, "method": {"name": "r²SCAN supercell at one k-point, searched from several starting structures in PBEsol, corrected for its size, and set against HSE06's band edges", "program": "VASP 6.6.1, with our DFT code for the band edges and the permittivity, and pydefect 0.10.1 for the correction"}, "notes": ["Charges from +4 to −4 were calculated, in a supercell of 75 atoms whose images lie 9.5 Å apart. There, at one mean-value k-point, away from Γ, VASP relaxed 21 defect structures with PBEsol, and then, with r²SCAN, the best at each charge that the defect held. A relaxation stops, often at its first step in the second functional, once it is predicted to gain under 4 meV more in the first or 8 meV in the second, and that gain is counted. One that runs out of steps may have up to 50 meV left. The size correction (after Kumagai and Oba) uses a static permittivity of 18.3 to 18.9 by axis.", "Where Hf has a partly filled d or f shell, its levels are less sure, since r²SCAN misplaces such a shell.", "The remaining notes are on the crystal's structure and ground state.", "The gap in r²SCAN is typically 20 to 30% too narrow, by our tests."], "caution": "Some of these results are doubtful; see the notes after them.", "structure": {"cell": {"a": 6.327, "c": 26.355}, "sites": [["Ca", "6c", 0, 0, 0.3333], ["Hf", "3a", 0, 0, 0], ["Hf", "18f", 0.0016, 0.3725, 0.8859], ["O", "6c", 0, 0, 0.238], ["O", "6c", 0, 0, 0.4263], ["O", "18f", 0.0076, 0.2882, 0.9596], ["O", "18f", 0.0135, 0.2876, 0.1361]], "relaxed_in": "r²SCAN", "starting_structure": "a calculated one from the Materials Project"}, "values": {"host_band_gap_eV": 5.98, "stable_charges": null, "transition_levels": [{"charges": "+4/+3", "above_valence_band_eV": 3.44, "below_conduction_band_eV": 2.54}, {"charges": "+3/+2", "above_valence_band_eV": 3.92, "below_conduction_band_eV": 2.05}, {"charges": "+2/+1", "above_valence_band_eV": 4.31, "below_conduction_band_eV": 1.67}], "formation_energy_with_fermi_level_at_valence_band_top_eV": {"+4": -11.1, "+3": -7.66, "+2": -3.74, "+1": 0.57}, "formation_energy_with_fermi_level_in_mid_gap_eV": 0.85, "growth_for_these_energies": {"favours_the_defect": "most", "chemical_potentials_from_elements_at_0_K_eV": {"Hf": -0.06}, "in_equilibrium_with": ["solid HfO₂ from the Materials Project", "solid Hf₆O (structure by analogy)"]}, "opposite_growth": {"chemical_potentials_from_elements_at_0_K_eV": {"Hf": -9.21}, "in_equilibrium_with": ["O₂ gas at 1000 K and 1 bar", "solid HfO₂ from the Materials Project"], "adds_to_formation_energy_eV": 9.14}, "unpaired_electrons": {"+4": 0, "+3": 1, "+2": 0, "+1": 1}, "capture_of_a_carrier": {"charge_before": 3, "captures": "hole", "zero_phonon_line_eV": 3.44, "relaxation_energy_eV": 1.02, "mean_phonon_energy_meV": 63, "huang_rhys_factor": null, "classical_barrier_to_nonradiative_capture_eV": 1.43, "emission_peak_if_radiative_eV": 2.42, "emission_width_at_300_K_eV": 0.65}}, "ground_state": {"method": "r²SCAN", "program": "our DFT code", "energy_above_hull_meV_per_atom": 3, "magnetic_order": "none"}, "notes_on_the_results": {"notes": ["Aligned by the mean electrostatic potential, HSE06's valence-band top lies 0.70 eV below r²SCAN's, and its conduction-band bottom 0.42 eV above r²SCAN's, whose gap is 4.86 eV with the supercell's settings. These values leave out spin–orbit coupling, which hardly changes the ground state's gap. Unless it is said below, a deep level stays put while those edges move, so its depth changes by that edge's shift.", "At a charge of +4, it has 7 O at 2.01 to 2.24 Å. At a charge of +3, with one unpaired electron and 81% of the atoms' spin on two Hf, it has 7 O at 2.05 to 2.27 Å. At a charge of +2, it has 7 O at 2.08 to 2.26 Å. At a charge of +1, with one unpaired electron and 71% of the atoms' spin on two Hf, it has 7 O at 2.07 to 2.28 Å. At a charge of −1, with one unpaired electron and 72% of the atoms' spin on two Hf, it has 7 O at 2.05 to 2.27 Å.", "At a charge of −2 it or the atoms near it can rearrange, but the best such structure that was found misses being stable by 0.33 eV where it comes nearest: it has 6 O at 1.99 to 2.09 Å.", "These energies put the crystal 3 meV per atom above its competing phases of other formulas, which is within the functional's error, so it is taken as level with them, which narrows the chemical potentials' range or fixes them. From its element at 0 K, whatever else that would form, it costs 0.06 eV less.", "At a charge of +3 the defect can capture a hole from the valence-band top, which frees 3.44 eV. The atoms then move, by 6.2 amu^½ Å in mass-weighted distance, and give 1.02 eV to phonons, so the emission peaks at 2.42 eV. Of that relaxation, 0.40 eV is the correction for the cell's size, mostly for the ions' polarisation beyond it. The motion and its forces are only those within the cell. By the forces that set off that motion, the phonons' mean energy is 63 meV, and so the Huang–Rhys factor is 16. That makes the band 0.60 eV wide at half its height in the cold, and 0.65 eV at 300 K. The two states' parabolas cross 1.4 eV up, which is the classical barrier to capture without light. Any error in HSE06's gap passes into these energies. Stiff modes rule the phonons' mean energy, and far softer ones the atoms' motion, so that Huang–Rhys factor can't be trusted. This isn't the light of a transition within Hf's own d or f shells, which wasn't calculated. The hole is taken from its band's edge, though by this method it first traps itself in this crystal, by 0.66 eV, which would lower the zero-phonon line by as much. In our tests in GaN, this method's emission peaks were 0.15 to 0.9 eV too low.", "At a charge of −1, but for the move of the conduction-band bottom to HSE06's, electrons are bound hardly more deeply than in the perfect crystal, if at all, and may lie on the host. So that charge isn't counted. The closed shell at a charge of −2 came out unstable beside a stable open one, from whose structure it wasn't started. So a lower form or spin of it may have been missed, and its energy and levels aren't settled. Whether a charge more negative than +1 is stable isn't known, since that turns on an energy that this method can't give.", "These numbers aren't settled, and are only for information. The charges that came out stable are +4, +3, +2, +1, −1, −3 and −4. With the Fermi level at the valence-band top, the formation energy came out at 4.96 eV at a charge of 0, 9.33 eV at −1, 14.68 eV at −2, 19.36 eV at −3 and 24.44 eV at −4. Counted from the valence-band top, the runs put the level (+1/−1) at 4.38 eV, the level (−1/−3) at 5.01 eV and the level (−3/−4) at 5.08 eV.", "O₂ is taken as no richer than at 1000 K and 1 bar, and all else is at 0 K. With the Fermi level less than 2.78 eV above the valence-band top its energy is below zero, so it would form until it had pushed the Fermi level back.", "The size correction reaches 2.4 eV, so the energy at a charge of +4 and +3 is less sure. Each charge's spin was chosen at a k-point that splits degenerate levels, and in PBEsol unless another came close there, so a higher one may be the true one. Only its likeliest places were calculated, so a lower one may have been missed. Only the nearest neighbours are listed, so longer bonds may be left out. HSE06 often makes so wide a gap too narrow, by a few tenths of an eV or, in the widest, by over 2 eV, so levels may lie further from one edge or both than is given, and one just inside the true gap may be missed. The edges' error also passes into the formation energies of charged states, and of those with a shallow or localised carrier."], "on_the_method": {"known_error": "This sort of defect wasn't checked systematically, but donors' levels deeper than 0.1 eV were 0.4 eV from measured ones on average, and anion vacancies' 0.6 eV; formation energies were 0.5 eV off for Schottky and Frenkel pairs, nearly all in halides, and a like calculation of neutral oxygen vacancies was 0.8 eV off."}}, "run_times": {"this_property": ["Our DFT code, r²SCAN single point (25 atoms, 32 k-points): 12 s on 4 vCPUs (Intel Xeon 6975P-C).", "Our DFT code, HSE06 single point with band energies (25 atoms, 25 k-points, bands at 2 k-points): 86 s on 16 vCPUs (AMD EPYC).", "Our DFT code, r²SCAN single point with band energies (25 atoms, 81 k-points, bands at 4 k-points): 24 s on 4 vCPUs (Intel Xeon 6975P-C).", "Our DFT code, r²SCAN DFPT Γ-point phonons, permittivity and Born charges with their ground state (25 atoms, 32 k-points, further k-points of its own for the field's response): 3.0 min on 4 vCPUs (AMD EPYC 9R45).", "pydefect, finite-size charge corrections, 29 runs: 2 to 3 s each on 4 vCPUs, summing to 69 s.", "Its runs, timed or not, include those on the perfect crystal, and any on an element, but not those behind its hull of competing phases."]}}